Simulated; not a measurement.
{"formula": "InTe", "space_group": "Fm-3m", "property": "relaxed structure and ground state", "method": {"name": "PBE0", "program": "dft", "in_general": "The crystal is relaxed with density functional theory in a plane-wave PAW code, using PBE0, a hybrid functional with a quarter of exact exchange, with spin. DFT starts from a learned potential's guess (PET-MAD or PET-OMat) where that lies near the starting structure, and from the starting structure too where the guess goes far. A few collinear magnetic orders are tried wherever a moment survives, and the relaxation keeps the starting symmetry unless such an order lowers it. All this is at 0 K, for perfectly ordered crystals, without zero-point energy, spin–orbit coupling, a Hubbard U or long-range dispersion forces. Here r²SCAN relaxes each crystal first and searches its magnetic orders. PBE0 then relaxes it again on a coarser k-mesh, and its energy is corrected to the usual mesh by the change that r²SCAN shows between the two. In HSE06, where we tested it, that leaves an error of about 2 meV per atom in an insulator, and up to 20 in a metal. Where both functionals give a crystal no moments and a gap of over 0.15 eV, and r²SCAN shows that the coarser mesh displaces its structure, that is corrected in the same way."}, "notes": ["PBE0 began from r²SCAN's result, and ran on a coarser k-mesh. Its energy is corrected to the usual mesh by the change that r²SCAN shows between the two, which in a metal leaves it uncertain by 5 to 20 meV per atom."], "structure": {"cell": {"a": 6.217}, "sites": [["In", "4a", 0, 0, 0], ["Te", "4b", 0.5, 0.5, 0.5]], "relaxed_in": "PBE0", "starting_structure": "a measured one from the Crystallography Open Database", "before_relaxation": {"space_group": "Fm-3m", "cell": {"a": 6.16}, "sites": [["In", "4a", 0, 0, 0], ["Te", "4b", 0.5, 0.5, 0.5]]}}, "values": {"volume_Å3_per_atom": 30.04, "density_g_per_cm3": 6.7, "formation_energy_eV_per_atom": -0.338, "band_gap_eV": 0.0, "magnetic_order": "none"}, "measured": ["Measured at an unlisted temperature: a = 6.160 Å (Science 147, 1569, 1965; COD 1539306). That crystal was made under high pressure. The relaxed volume is 2.8% larger."], "notes_on_the_results": {"notes": ["Relaxed InTe: space group Fm-3m, 2 atoms in the primitive cell, 30.04 Å³ per atom, 6.70 g/cm³", "Neighbours: In has 6 Te at 3.11 Å [InTe₆ octahedron]. Te has 6 In at 3.11 Å.", "Formation energy: −0.338 eV per atom, from tetragonal In (space group I4/mmm) and trigonal Te (space group P3_121).", "Magnetism: no moments.", "r²SCAN had relaxed the crystal to 30.23 Å³ per atom.", "Band gap (PBE0): none, so it is a metal."]}, "run_times": {"this_calculation": ["r²SCAN single point, 5 runs (2 atoms): from 3 s (5×5×5 k-mesh, spin-polarised) to 6 s (15×15×15 k-mesh) on 4 vCPUs (AMD EPYC), summing to 23 s.", "r²SCAN relaxation, 3 runs (2 atoms, 4 steps): from 7 s to 10 s (both of those: 12×12×12 k-mesh, spin-polarised) on 4 vCPUs, summing to 24 s.", "PBE0 relaxation (2 atoms, 9×9×9 k-mesh, 3 steps): 64 s on 16 vCPUs (Intel Xeon).", "Together these used 20 vCPU-minutes."]}}